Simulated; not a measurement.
{"formula": "YPt3Zn2", "space_group": "P6/mmm", "property": "plasma frequency and Fermi velocity", "method": {"name": "r²SCAN", "program": "The DFT code and BoltzTraP2 26.3.1", "known_error": "In our tests on 28 metals, its plasma frequencies missed the measured ones by 13% in the median and were mostly too high, most of all in the magnets Fe and FeSn, at 1.7 and 2.6 times the measured."}, "notes": ["BoltzTraP2 interpolated the bands from 1037 irreducible k-points. The sums over the Fermi surface are at 300 K, without spin–orbit coupling. The plasma frequency is Drude's, unscreened. All electrons are taken to have one mean free path λ, which isn't calculated. Correlations that make electrons heavier are left out."], "caution": "The crystal's structure or ground state is in some doubt; see the notes after the results.", "values": {"plasma_frequency_eV": 4.9, "rms_fermi_velocity_1e5_m_per_s": 5.97, "resistivity_times_mean_free_path_1e-16_ohm_m2": 13.9, "lowest_plasma_frequency_eV": 3.74, "highest_plasma_frequency_eV": 6.64, "resistivity_times_mean_free_path_along_best_axis_1e-16_ohm_m2": 8.93, "resistivity_times_mean_free_path_along_worst_axis_1e-16_ohm_m2": 19.4}, "structure": {"cell": {"a": 5.49, "c": 3.979}, "sites": [["Y", "1a", 0, 0, 0], ["Pt", "3g", 0.5, 0, 0.5], ["Zn", "2c", "1/3", "2/3", 0]], "relaxed_in": "r²SCAN", "starting_structure": "a calculated one from the Open Quantum Materials Database"}, "ground_state": {"method": "r²SCAN", "program": "dft", "energy_above_hull_meV_per_atom": 54, "magnetic_order": "none"}, "notes_on_the_results": {"notes": ["The plasma frequency is 3.74 eV in the ab plane and 6.64 along c, with a root mean square of 4.90. On their own k-mesh, these sums have 0.45 states per eV and atom at the Fermi level.", "The resistivity times λ is 19.4 × 10⁻¹⁶ Ω m² in the ab plane and 8.93 along c, with a harmonic mean of 13.9.", "The remaining notes are on the crystal's structure and ground state.", "Another structure of this formula, one built by analogy with a form of YPt₃Al₂, in space group P6_3/mmc, lies 39 meV per atom below the crystal."]}, "run_times": {"this_property": ["r²SCAN single point with band energies, 5 runs (6 atoms, 490 k-points): from 13 s (bands at 84 k-points) to 36 s (bands at 320 k-points) on 4 vCPUs, summing to 2.1 min.", "r²SCAN single point with band energies, 2 runs (6 atoms, 490 k-points): 9 s (bands at 1,037 k-points) and 11 s (bands at 396 k-points) on 16 vCPUs (AMD EPYC).", "BoltzTraP2, band interpolation and Boltzmann transport, 4 runs (6 atoms, 6 bands): from 8 s (84 irreducible k-points) to 13 s (1,037 irreducible k-points) on 4 vCPUs (AMD EPYC), summing to 39 s.", "Together these used 16 vCPU-minutes."]}}